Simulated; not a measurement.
{"formula": "LaGeSi", "space_group": "Immm", "property": "electric field gradients and quadrupole couplings", "method": {"name": "r²SCAN", "program": "dft", "known_error": "In our tests on 74 crystals, 83 quadrupole couplings of various elements lay typically 10% from the measured ones, and within 25% four times in five, though small ones can be far off."}, "notes": ["The gradients are for atoms at rest. Vzz is the tensor's principal value of largest size. A coupling is the size of eQVzz/h, for the isotope's tabulated quadrupole moment Q (Stone, IAEA, INDC(NDS)-0833, 2021)."], "caution": "Some of these results are doubtful; see the notes after them.", "values": {"sites": {"La": {"Vzz_1e21_V_per_m2": -4.23, "asymmetry": 0.87, "Vzz_axis": "along a", "isotope": "139La", "quadrupole_coupling_size_MHz": 21.1, "highest_NQR_line_MHz": 4.15}, "Ge": {"Vzz_1e21_V_per_m2": -9.09, "asymmetry": 0.55, "isotope": "73Ge", "quadrupole_coupling_size_MHz": 43.1, "highest_NQR_line_MHz": 7.0}, "Si": {"Vzz_1e21_V_per_m2": -2.79, "asymmetry": 0.76}}}, "structure": {"cell": {"a": 4.019, "b": 7.911, "c": 8.726}, "sites": [["La", "4i", 0, 0, 0.2503], ["Ge", "4g", 0, 0.3216, 0], ["Si", "4h", 0, 0.3507, 0.5]], "relaxed_in": "r²SCAN", "starting_structure": "a calculated one from the Alexandria database"}, "ground_state": {"method": "r²SCAN", "program": "dft", "energy_above_hull_meV_per_atom": 53, "magnetic_order": "none"}, "notes_on_the_results": {"notes": ["At Ge and Si, a coarser mesh of k-points may change the gradient by up to a quarter, or by 0.04 × 10²¹ V/m² where it is small.", "Where the asymmetry is near 1, Vzz's sign and axis say little.", "The remaining notes are on the crystal's structure and ground state.", "Another structure of this formula, one from OQMD in space group Imma, lies 36 meV per atom below the crystal."]}, "run_times": {"this_property": ["r²SCAN single point with electric field gradients, 2 runs (6 atoms): 5 s (1,440 k-points) and 18 s (2,880 k-points) on 16 vCPUs."]}}